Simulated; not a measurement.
{"title": "The residual resistivity of Co2Si (space group Pnma) with O between the sites, 12.0 for each 100 of all its sites", "composition, at.%": {"Co": 59.5, "Si": 29.8, "O": 10.7}, "the perfect crystal": "Co2Si (space group Pnma), Pnma (62)", "series": ["The residual resistivity of Co2Si (space group Pnma) with O between the sites", "The residual resistivity of Co2Si (space group Pnma) with defects, about 12 for each 100 of all the crystal's sites", "The residual resistivity of conductors with O between the sites, about 12 for each 100 of all the crystal's sites"], "method": "The Kubo–Greenwood formula, summed by our own script on the levels and velocities of plane-wave PAW DFT in VASP 6.6.1, in PBEsol, r²SCAN and LDA, all on structures that PBEsol relaxed at 520 eV on 2×2×2 k-points. Each method has one self-consistent run on each cell, on 8 other inequivalent k-points, at 400 eV, with a Gaussian smearing of 0.1 eV and the PBE PAW datasets O, Si and Co. The moments are collinear and began parallel, but were free to turn over, and no other magnetic order was tried. Each spin's resistivity is fitted alone, and the two are combined in parallel, as if no spin flipped. PBEsol comes first, since r²SCAN tends to overestimate metals' moments. Since weak moments are easily lost, each run's charge first settled without spin, and moments of 0.8 μB on each Co then had 20 steps of plain mixing, before Pulay's. The atoms' relaxation lacked that care, and may have had smaller moments or none. A periodic cell conducts perfectly by itself, so each one's conductivity, as a mean over directions, was summed with an added scattering rate η of 0.1 to 0.5 eV (a Lorentzian's half width), and fitted to 1/(ρ + aη) + cη. The result is the cells' mean ρ, and the extrapolation is our own. The atoms are at rest, so it leaves out phonons, as well as grain boundaries, surfaces, spin–orbit coupling and localisation beyond the cell.", "structures found by": "Three supercells of different shapes each had 128 Co and 64 Si sites. In each, 23 O atoms were put at random, but at least 2.45 Å apart, on images of one place. That place is the lowest that the learned potential PET-MAD found for a lone one, by relaxing it from 8 holes and points between neighbours. Each cell was shaken and relaxed on PET-MAD, and PBEsol then relaxed its atoms and its cell. The disorder is frozen in, and wasn't annealed. We didn't calculate whether the crystal would hold so much, or would hold it in this form, so a real film may instead have other defects, clusters or a second phase.", "our tests": "We compared about 680 of our results with about 3 defects for each 100 sites, in PBEsol, with the dilute limit by another method and program, which they needn't match exactly. In hosts with ample carriers, about 530 defects with no spin gave a median of 0.99 times that limit, with four fifths between 0.78 and 1.22 times, and all between 0.3 and 2.5. Another 70 weak scatterers, whose limit is under 5 µΩ·cm, gave 0.8 to 2.3 times, and 34 that were run with spin 0.2 to 1.9. In semimetals and other hosts with few carriers, 46 gave 0.1 to 3.3 times. That leaves out the cases that we call unresolved and ten whose guests lay in another place, and no larger amount was compared. The functionals share these errors, so their spread is no bound on them.", "lab check": "This method narrowly passed its lab check on crystals. r²SCAN (or PBEsol, for three with moments) was off by a factor of 1.32 on average, where our limit for passing is 1.35, against the measured residual resistivities of 21 crystals with 2 to 26% of vacancies or solutes. It gave 0.6 to 1.3 times the measured value, but 3.5 times for one nitride whose perfect crystal is unstable. It put in the right order all ten pairs that differ only in amount, and whose measured values differ by over 20%. None had interstitials or exchanged atoms, and none was of NiAl, TiN, Ru, Mo, Rh or Ir.", "doubts": ["Its moments began parallel, and its electrons' spins never flip. Unaligned moments or spin–orbit coupling could raise the value. r²SCAN tends to overestimate metals' moments.", "Some of these results are doubtful; see the notes after them."], "results": {"PBEsol": {"the residual resistivity, in µΩ·cm": 198, "the same from each cell alone, µΩ·cm": [195, 201, 198], "the same from η of 0.2 to 0.6 eV, µΩ·cm": 198, "the same for each spin alone, along the starting moments and against them, as a mean over the cells with spin, µΩ·cm": [350, 460], "the same for the perfect crystal, which should give zero, µΩ·cm": 42.6, "the perfect crystal's for each spin alone, µΩ·cm": [66.8, 118.3], "states at the Fermi level, per eV and atom": 0.76, "the perfect crystal's states there": 0.84, "mean and largest size of an atom's moment, μB": [0.43, 1.2], "each cell's net moment and the sum of its atoms' moments' sizes, μB": [[90.1, 93.6], [88.3, 91.8], [88.6, 92.0]]}, "r²SCAN": {"the residual resistivity, in µΩ·cm": 225, "the same from each cell alone, µΩ·cm": [228, 229, 218], "the same from η of 0.2 to 0.6 eV, µΩ·cm": 229, "the same for each spin alone, along the starting moments and against them, as a mean over the cells with spin, µΩ·cm": [330, 730], "the same for the perfect crystal, which should give zero, µΩ·cm": 22.6, "the perfect crystal's for each spin alone, µΩ·cm": [45.4, 51.3], "states at the Fermi level, per eV and atom": 0.46, "the perfect crystal's states there": 0.51, "mean and largest size of an atom's moment, μB": [0.64, 1.58], "each cell's net moment and the sum of its atoms' moments' sizes, μB": [[131.0, 136.7], [130.8, 136.5], [133.0, 138.6]]}, "LDA": {"the residual resistivity, in µΩ·cm": 175, "the same from each cell alone, µΩ·cm": [168, 178, 179], "the same from η of 0.2 to 0.6 eV, µΩ·cm": 176, "the same for each spin alone, along the starting moments and against them, as a mean over the cells with spin, µΩ·cm": [320, 390], "the same for the perfect crystal, which should give zero, µΩ·cm": 52.0, "the perfect crystal's for each spin alone, µΩ·cm": [85.8, 132.1], "states at the Fermi level, per eV and atom": 0.92, "the perfect crystal's states there": 0.99, "mean and largest size of an atom's moment, μB": [0.34, 1.02], "each cell's net moment and the sum of its atoms' moments' sizes, μB": [[72.9, 75.4], [70.0, 72.6], [71.3, 73.9]]}}, "the methods' range, as % of their mean": 25, "the resistivity over the number of defects for each 100 of all the sites, µΩ·cm": {"PBEsol": 17, "r²SCAN": 19, "LDA": 15}, "the relaxed cells, in PBEsol": {"density, g/cm³": 7.38, "the perfect crystal's density, g/cm³": 7.86, "swelling over the perfect crystal with as many sites, % by volume (unsure by 0.5 points or more)": 10.7, "a guest's mean number of host atoms within 1.25 times its distance from the second nearest": {"Si": 2.0, "Co": 3.9}, "the largest principal strain of any cell against the perfect crystal, at equal volumes, % (unsure by up to 2 points)": 2.9, "rms move of the atoms from their sites, Å": 0.19, "shortest and typical distance from an atom of the first element to the nearest of the second, Å": {"O–O": [3.51, 3.68], "O–Si": [1.75, 1.81], "O–Co": [1.97, 2.02], "Si–Si": [2.86, 3.0], "Si–Co": [2.15, 2.23], "Co–Co": [2.36, 2.46]}}, "the first cell": {"vectors, Å": [[-10.06, -3.675, -7.312], [-10.078, 3.717, 7.317], [-0.02, 11.13, -7.337]], "atoms, Å": [["O", -7.6, 3.73, 3.64], ["O", -2.51, 1.89, -3.66], ["O", -7.58, 9.27, -3.67], ["O", -10.06, 1.87, -0.05], ["O", -2.52, 5.52, -3.68], ["O", -15.11, 1.87, -0.02], ["O", -12.63, 7.44, -10.95], ["O", -10.05, -1.9, -7.26], ["O", -15.07, 9.3, -7.34], ["O", -12.55, 7.47, -3.64], ["O", -12.55, 0.01, -3.66], ["O", -7.53, 7.41, -10.97], ["O", -17.59, 3.77, -3.68], ["O", -10.06, 1.88, -7.3], ["O", -5.0, 5.65, -7.33], ["O", -12.57, 1.9, 3.66], ["O", -10.11, 13.05, 0.01], ["O", -5.09, 9.27, -7.32], ["O", -7.56, 1.89, -3.67], ["O", -7.62, 5.57, -3.68], ["O", -17.7, 7.46, -3.62], ["O", -5.09, 3.72, -0.01], ["O", -15.05, 5.61, -7.25], ["Si", -11.37, 12.01, -2.75], ["Si", -13.86, 2.85, 2.63], ["Si", -3.85, 8.33, -8.32], ["Si", -11.21, 2.88, 0.91], ["Si", -11.4, 4.65, 4.63], ["Si", -3.73, 2.83, -4.67], ["Si", -4.11, 0.95, -0.75], ["Si", -11.12, 6.51, 0.73], ["Si", -11.38, 8.46, -2.69], ["Si", -13.49, 10.22, -4.41], ["Si", -13.89, 8.37, -0.94], ["Si", -11.03, 10.23, -6.55], ["Si", -6.43, 0.88, -2.69], ["Si", -8.84, 2.85, -4.62], ["Si", -8.81, 0.88, -0.94], ["Si", -5.99, 2.83, -6.58], ["Si", -6.62, 12.04, -2.92], ["Si", -8.74, 2.74, 2.7], ["Si", -8.92, 12.01, -0.97], ["Si", -6.18, 2.68, 0.96], ["Si", -6.4, 4.65, -2.67], ["Si", -8.78, 6.52, -4.68], ["Si", -9.18, 4.67, -0.79], ["Si", -6.31, 6.51, -6.38], ["Si", -16.48, 0.98, -2.66], ["Si", -8.76, 6.51, 2.61], ["Si", -18.97, 0.92, -1.02], ["Si", -6.07, 6.5, 0.72], ["Si", -6.27, 8.31, -2.68], ["Si", -8.82, 10.24, -4.64], ["Si", -9.15, 8.36, -0.83], ["Si", -6.31, 10.29, -6.39], ["Si", -16.36, 4.74, -2.69], ["Si", -18.78, 6.48, -4.67], ["Si", -8.85, 0.93, -8.31], ["Si", -16.3, 6.54, -6.33], ["Si", -16.47, 8.4, -2.68], ["Si", -8.69, 6.46, -11.94], ["Si", -9.21, 4.64, -8.05], ["Si", -16.27, 10.26, -6.36], ["Si", -11.4, 8.39, -9.97], ["Si", -13.76, -0.93, -4.62], ["Si", -13.87, 8.32, -8.28], ["Si", -11.2, -0.87, -6.31], ["Si", -1.34, 4.59, -2.69], ["Si", -3.67, 6.56, -4.62], ["Si", -3.91, 4.71, -0.93], ["Si", -11.07, 10.22, 0.74], ["Si", -11.44, 1.01, -2.71], ["Si", -13.53, 2.85, -4.44], ["Si", -13.93, 0.92, -1.02], ["Si", -11.32, 2.88, -6.38], ["Si", -11.64, 4.62, -10.19], ["Si", -3.68, 10.12, -4.62], ["Si", -13.92, 4.61, -8.23], ["Si", -1.21, 10.23, -6.27], ["Si", -11.64, 4.65, -2.87], ["Si", -13.72, 6.47, -4.62], ["Si", -14.06, 4.71, -0.8], ["Si", -11.07, 6.5, -6.5], ["Si", -6.44, 8.44, -10.04], ["Si", -8.47, -0.89, -4.41], ["Si", -9.13, 8.39, -8.09], ["Si", -16.26, 2.88, 0.95], ["Co", -13.35, 2.86, 0.4], ["Co", -11.81, 12.06, -0.5], ["Co", -10.88, 2.91, 3.17], ["Co", -14.36, 12.07, -3.23], ["Co", -14.83, 11.94, -5.6], ["Co", -10.3, 2.86, 5.58], ["Co", -12.31, 12.03, -5.44], ["Co", -2.81, -0.78, -1.95], ["Co", -13.48, 6.56, 0.41], ["Co", -1.82, 0.85, -0.47], ["Co", -10.89, 6.63, 3.13], ["Co", -4.26, 0.86, -3.27], ["Co", -14.9, 4.69, 1.5], ["Co", -0.21, 2.86, -1.72], ["Co", -12.42, 4.61, 1.9], ["Co", -2.8, 2.88, -1.92], ["Co", -13.32, 10.32, -6.84], ["Co", -11.69, 8.38, -0.47], ["Co", -11.02, 10.23, -4.11], ["Co", -14.34, 8.4, -3.16], ["Co", -14.84, 8.26, -5.58], ["Co", -10.29, 10.25, -1.56], ["Co", -12.33, 8.48, -5.42], ["Co", -12.79, 10.22, -2.11], ["Co", -8.29, 2.81, -6.83], ["Co", -6.63, 0.93, -0.42], ["Co", -5.87, 2.89, -4.17], ["Co", -9.32, 0.92, -3.16], ["Co", -9.81, 0.81, -5.56], ["Co", -5.3, 2.67, -1.78], ["Co", -7.31, 0.95, -5.41], ["Co", -7.87, 2.92, -1.92], ["Co", -8.29, 2.84, 0.48], ["Co", -16.8, 8.25, -7.78], ["Co", -5.82, 2.76, 3.17], ["Co", -9.16, 12.05, -3.25], ["Co", -9.85, 0.89, 1.72], ["Co", -15.32, -0.8, -1.74], ["Co", -7.37, 12.05, -5.19], ["Co", -7.79, 13.76, -1.93], ["Co", -8.51, 6.51, -6.9], ["Co", -6.95, 4.72, -0.5], ["Co", -5.83, 6.57, -4.1], ["Co", -9.37, 4.58, -3.21], ["Co", -9.9, 4.64, -5.74], ["Co", -5.29, 6.49, -1.52], ["Co", -7.33, 4.53, -5.44], ["Co", -7.81, 6.64, -1.96], ["Co", -8.43, 6.52, 0.39], ["Co", -16.84, 0.86, -0.43], ["Co", -15.86, 2.73, -4.13], ["Co", -9.31, 4.79, 4.02], ["Co", -9.87, 4.65, 1.5], ["Co", -15.27, 2.97, -1.76], ["Co", -7.31, 4.81, 1.88], ["Co", -17.81, 2.69, -1.96], ["Co", -8.49, 10.24, -6.9], ["Co", -6.88, 8.34, -0.5], ["Co", -5.81, 10.22, -4.16], ["Co", -9.27, 8.27, -3.24], ["Co", -9.89, 8.38, -5.77], ["Co", -5.28, 10.31, -1.75], ["Co", -7.39, 8.29, -5.39], ["Co", -7.79, 10.22, -1.95], ["Co", -8.49, 10.23, 0.39], ["Co", -16.69, 4.66, -0.44], ["Co", -15.86, 6.45, -4.07], ["Co", -19.35, 4.77, -3.27], ["Co", -9.88, 8.34, 1.49], ["Co", -15.32, 6.59, -1.51], ["Co", -17.42, 4.78, -5.42], ["Co", -7.77, 2.68, -9.24], ["Co", -18.42, 10.33, -6.88], ["Co", -6.96, 4.6, -7.81], ["Co", -15.77, 10.12, -4.14], ["Co", -9.36, 4.75, -10.45], ["Co", -19.92, 8.28, -5.57], ["Co", -5.28, 6.66, -9.06], ["Co", -17.37, 8.5, -5.39], ["Co", -7.84, 6.37, -9.23], ["Co", -3.28, 2.75, 0.48], ["Co", -11.66, 8.36, -7.74], ["Co", -10.73, -1.02, -4.06], ["Co", -14.41, 8.47, -10.54], ["Co", -4.83, 0.89, 1.57], ["Co", -10.27, 10.26, -8.88], ["Co", -12.35, -2.62, -5.34], ["Co", -12.79, 10.07, -9.24], ["Co", -3.25, 6.59, -6.87], ["Co", -11.8, 0.87, -7.76], ["Co", -0.79, 6.53, -4.21], ["Co", -4.28, 4.57, -3.19], ["Co", -4.78, 4.65, -5.59], ["Co", -10.36, 2.89, -9.11], ["Co", -12.35, 8.26, 1.87], ["Co", -2.76, 6.52, -1.9], ["Co", -13.57, 2.82, -6.86], ["Co", -11.83, 0.91, -0.49], ["Co", -11.03, 2.79, -4.12], ["Co", -14.37, 1.04, -3.23], ["Co", -14.83, 1.07, -5.57], ["Co", -10.37, 2.92, -1.77], ["Co", -12.36, 1.09, -5.41], ["Co", -12.82, 2.79, -2.12], ["Co", -3.31, 10.23, -6.85], ["Co", -11.67, 4.64, -7.74], ["Co", -10.81, 6.45, -11.34], ["Co", -4.08, 8.33, -3.22], ["Co", -4.84, 8.26, -5.63], ["Co", -10.31, 6.51, -8.86], ["Co", -2.29, 8.34, -5.22], ["Co", -12.77, 6.37, -9.21], ["Co", -13.29, 6.61, -6.85], ["Co", -11.7, 4.66, -0.47], ["Co", -10.87, 6.44, -4.12], ["Co", -14.11, 4.7, -3.19], ["Co", -14.9, 4.5, -5.51], ["Co", -10.31, 6.51, -1.59], ["Co", -12.38, 4.72, -5.22], ["Co", -12.79, 6.42, -1.89], ["Co", -8.34, -0.8, -6.89], ["Co", -6.87, 8.27, -7.79], ["Co", -5.98, -0.9, -4.09], ["Co", -9.26, 8.4, -10.45], ["Co", -9.83, 8.25, -12.84], ["Co", -5.25, -0.84, -1.72], ["Co", -17.38, 1.1, 1.91], ["Co", -7.78, -0.93, -2.11]]}, "notes_on_the_results": {"doubts": ["The perfect crystal should give zero, but gives 43 µΩ·cm in PBEsol, 23 µΩ·cm in r²SCAN and 52 µΩ·cm in LDA, as the fit can take low transitions between a crystal's own bands for scattering. But these cells' spectrum in PBEsol is flat on average up to 0.3 eV, and each method's value is within 10% of what its lowest 0.05 eV gives with no fit, so the fit probably doesn't err so here.", "The perfect crystal has few or slow carriers, which so few k-points sample poorly, so with few or weak defects the value may be off severalfold.", "Any ferromagnetism of this crystal is weak, depends on the functional, and may not be the real crystal's."]}, "run_times": ["relaxations with the learned potential PET-MAD, and not DFT, 5 runs (61 to 215 atoms): 26 to 316 s each on 4 vCPUs (Intel Xeon).", "PBEsol test for moments, in VASP, 4 runs (192 to 215 atoms): 2,122 to 4,532 s each on 32 vCPUs (AMD EPYC).", "PBEsol relaxation, in VASP, 6 runs (192 to 215 atoms): 1,879 to 20,048 s each on 32 vCPUs (AMD EPYC).", "r²SCAN single point with optical matrix elements, in VASP, 6 runs (192 to 215 atoms): 7,861 to 20,446 s each on 32 vCPUs (AMD EPYC, Intel Xeon).", "PBEsol single point with optical matrix elements, in VASP, 6 runs (192 to 215 atoms): 5,238 to 9,927 s each on 32 vCPUs (AMD EPYC, Intel Xeon).", "LDA single point with optical matrix elements, in VASP, 6 runs (192 to 215 atoms): 3,807 to 10,364 s each on 32 vCPUs (AMD EPYC, Intel Xeon)."]}